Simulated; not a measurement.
{"formula": "Rb2KCeCl6", "space_group": "P2_1/c", "property": "magnetic ordering temperature, exchange couplings and magnons", "method": {"name": "r²SCAN+U (U = 1 eV on Ce) fit to collinear orders' energies, with a classical Monte Carlo", "program": "The DFT code and UppASD 6.0.2", "known_error": "Our tests had too few crystals with such spins to give its error."}, "notes": ["These values belong to the calculated collinear order, which may well not be the real one, and another order would have others.", "The couplings are from the energies of collinear orders, with the relaxed crystal held. 13 runs were made, in cells of up to 40 atoms. The k-meshes have 8 to 18 points.", "The remaining notes are on the crystal's structure and ground state.", "In our tests on UO₂, CeO₂ and CeF₃, the gap in r²SCAN+U was about 1 to 3 eV too narrow (against the measured gaps in Chen and Kaltsoyannis, J. Phys. Chem. C 126, 11426, 2022; Lukens et al., Chemical Science, 2023; and Itoh et al., Journal of Luminescence, 2009).", "r²SCAN+U can choose the wrong magnetic order, or give one to a crystal that really has none."], "caution": "Some of these results are doubtful; see the notes after them.", "structure": {"cell": {"a": 7.662, "b": 8.156, "c": 13.286, "beta": 124.03}, "sites": [["Rb", "4e", 0.2191, 0.073, 0.7464], ["K", "2a", 0, 0, 0], ["Ce", "2d", 0.5, 0, 0.5], ["Cl", "4e", 0.1551, 0.1842, 0.4467], ["Cl", "4e", 0.2566, 0.7179, 0.4346], ["Cl", "4e", 0.3803, 0.0451, 0.2635]], "relaxed_in": "r²SCAN+U (U = 1 eV on Ce)", "starting_structure": "a calculated one from the Alexandria database"}, "values": {"curie_temperature_K": null}, "ground_state": {"method": "r²SCAN+U", "program": "dft", "energy_above_hull_meV_per_atom": 19, "magnetic_order": "ferromagnetic", "kind_of_order_is_decided_in_this_method": false}, "notes_on_the_results": {"notes": ["The fit is too poor for any of the figures below to be given as a value. Such a misfit comes from couplings of more than two spins, from orbitals that are filled differently in different orders, or from longer couplings than could be fitted.", "They are fitted to E = −Σ J e·e over pairs of unit vectors, so a positive J favours parallel spins. There are 4 couplings, out to 8.2 Å, which take in those of longer bonds. Of the couplings, 3 are too small to tell from none, and taken as none. The fit misses the energies by 0.00 meV per spin, where those energies span 0.00 meV per spin. The spins are Ce 1.0 μB, by the orders' net moments. Spin–orbit coupling is left out, and the functional describes the f moments of Ce badly, so what follows may be far from the truth.", "No coupling reaches 0.01 meV, so its spins are as good as free, and there are no values.", "The remaining notes are on the crystal's structure and ground state.", "The magnetic order is undecided, since the lowest states are too close to rank with confidence. The spins lie 7.7 Å or more apart and hardly couple, so they would be paramagnetic at all but the lowest temperatures."]}, "run_times": {"this_property": ["r²SCAN+U single point, 13 runs (spin-polarised): from 32 s (40 atoms, 9 k-points) to 1.8 min (40 atoms, 8 k-points) on 16 vCPUs (Intel Xeon), summing to 13 min."]}}